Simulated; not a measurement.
{"formula": "Tl3(SeH)4", "space_group": "P-1", "property": "optical response and colour of a metal", "method": {"name": "r²SCAN+rVV10", "program": "dft", "known_error": "In our tests on 21 metals, its reflectance near 633 nm missed the measured one by 4 percentage points in the median, but by 19 to 28 in copper, TiN and AuAl₂, and in an earlier test by 38 in VN."}, "notes": ["The spectrum is that of independent particles, without local fields or spin–orbit coupling. The free electrons' damping isn't calculated, but taken as 0.1 eV. The transitions between bands are smeared by 0.1 eV, and their lifetimes, which would smooth peaks and dips, are left out.", "A reflectance is a flat surface's at normal incidence, and the colour is that of its mirror reflection in daylight. They and ε are means over polarisations. The film is free-standing and has that mean ε, and the sunlight is AM1.5G. The sphere is far smaller than the wavelength, and a value for a range is a mean over photon energy. The dip is the lowest clear local minimum from 390 to 750 nm, and its place is only rough.", "The lowest plasmon is taken as the first energy at which ε₁ rises through zero with an ε₂ under 2, or under 5 if that zero is sharp. The strongest peak of energy loss can lie far higher."], "caution": "Some of these results are doubtful; see the notes after them.", "structure": {"cell": {"a": 4.235, "b": 4.592, "c": 13.159, "alpha": 90.28, "beta": 81.27, "gamma": 84.69}, "sites": [["Tl", "1a", 0, 0, 0], ["Tl", "2i", 0.3431, 0.4901, 0.3562], ["H", "2i", -0.0016, 0.4158, 0.1789], ["H", "2i", 0.2397, 0.0106, 0.5292], ["Se", "2i", 0.1634, 0.0172, 0.6421], ["Se", "2i", 0.3297, 0.4717, 0.1367]], "relaxed_in": "r²SCAN+rVV10", "starting_structure": "a calculated one from the Alexandria database"}, "values": {"unscreened_plasma_energy_of_free_electrons_eV": 3.14, "least_unscreened_plasma_energy_over_polarisations_eV": 0.64, "polarisation_of_plasmon_and_onset": "in the direction in which the crystal conducts best", "lowest_plasmon_eV": 2.35, "interband_onset_eV": null, "width_of_clear_window_above_plasmon_eV": 0.0, "reflectance_percent": {"450 nm": 23, "550 nm": 28, "633 nm": 33, "650 nm": 33}, "permittivity_at_633_nm": {"ε1": 3.6, "ε2": 2.3}, "dip_in_reflectance": {"wavelength_nm": 500, "reflectance_percent": 18}, "interband_ε2": {"0.5 eV": 1.4, "0.75 eV": 1.7, "1 eV": 2.4, "1.25 eV": 1.7, "1.5 eV": 2.1, "2 eV": 2.0, "3 eV": 4.1, "5 eV": 6.4}, "colour_CIELAB": {"L*": 60, "a*": 10, "b*": 9, "C*": 14}, "sunlight_absorbed_by_an_opaque_piece_percent": 67, "daylight_through_a_10_nm_film_percent": 80, "width_of_hyperbolic_range_eV": 1.14, "absorption_of_a_small_sphere_in_water_um2_per_um3": {"400 to 700 nm": 13, "700 to 1350 nm": 7.1}, "mean_interband_ε2_from_800_to_2500_nm": 1.9}, "ground_state": {"method": "r²SCAN+rVV10", "program": "dft", "energy_above_hull_meV_per_atom": 71, "magnetic_order": "none"}, "notes_on_the_results": {"notes": ["The free electrons' plasma energy is 3.14 eV (5.2 at 46° from b, 1.3 at 40° from a and 0.6 perpendicular to the ab plane). The plasmon is given for light polarised in the direction in which the crystal conducts best. With the transitions between bands, the lowest plasmon lies at 2.35 eV, where that polarisation's ε₁ rises through zero and ε₂, with the free electrons' part, is 1.3.", "Up to 8 eV, the mean ε₂ of the transitions between bands has local peaks of 2.5 at 1.0 eV, 2.6 at 1.8 eV and 8.0 at 4.0 eV. For light polarised in the direction in which the crystal conducts best, the ε₂ of the transitions between bands is already over 1 at 0.3 eV, the lowest energy that is looked at, so no onset is given. It is over 1 at the plasmon, so no clear window, in which it would stay under 1, opens there.", "At 633 nm, by axis, ε is −3.9 + 4.0i at 47° from a, 6.5 + 0.94i at 32° from c and 8.3 + 2.1i at 48° from b. Depending on the polarisation, the reflectance runs from 20 to 56%, a contrast of 36 points.", "Between 0.5 and 5 eV, a small sphere of it in water absorbs with its most prominent peak at 2.11 eV, where its cross-section for each volume is 31 μm² per μm³ and ε is −2.7 + 2.3i for the polarisation that absorbs most. By 5 eV that cross-section has risen further, to 52. The sphere's plasmon needs ε₁ near −3.5 and a small ε₂.", "From 0.42 eV to 1.56 eV the crystal is hyperbolic: ε₁ is negative for one polarisation and positive for another, and in both larger in size than ε₂. The loss matters least at 0.64 eV, where ε is −57 + 12i at 45° from b and 6.5 + 1.5i at 8° from c. Its lower end is set by the positive ε₁, and just beyond it ε is 3.3 + 3.6i perpendicular to the ab plane. Its upper end is set by the negative ε₁, and just beyond it ε is −4.7 + 4.8i at 47° from b. The next widest such range is from 1.97 to 2.19 eV.", "Local fields would change ε most for light polarised perpendicular to its layers. Its free electrons move almost only along one direction. Such a metal often opens a gap by a Peierls distortion, which needs a larger cell or less symmetry than the relaxation allows."]}, "run_times": {"this_property": ["r²SCAN+rVV10 single point with independent-particle optics (11 atoms, 270 k-points, 135-point k-mesh for the optics, 125 bands, k·p interpolation between the k-points): 61 s on 16 vCPUs (Intel Xeon)."]}}